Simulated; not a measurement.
{"fragment": "Al(CH2CHCH2)(N(CH3)2)", "formula": "AlC5H11N", "face": "NiAl(110)", "about": "Part of a network of reactions for the thermal atomic layer deposition of NiAl on itself. The slab was cut from the crystal at rev-vdW-DF2's lattice (a = 2.881 Å), and is 6.2 Å thick, with its lowest 50% of atoms held and Al and Ni outermost. In rev-vdW-DF2 it had the lowest surface energy of 8 endings of 5 low-index faces that aren't polar, each in its smallest cell, at chemical potentials midway between those of the film's equilibria with its two neighbouring solids. In rev-vdW-DF2's tests of this slab with Cl, CO and an adatom, a finer k-mesh than the energies' moved an energy of adsorption by up to 0.02 eV (1.2%), a wider cell (where the site was the same) by 0.01 eV (1.1%), and more held layers by 0.04 eV (2.9%), where the percentages are of those energies' mean size.", "method": "Plane-wave PAW DFT. rev-vdW-DF2 made the structures and vibrations, from starts that learned potentials proposed, and r²SCAN+rVV10, optB88-vdW and RPBE are single points on those structures. optB88-vdW is close kin to rev-vdW-DF2, so their agreement shows little, and RPBE has no dispersion, so it binds large fragments too weakly. A star marks what is adsorbed. Each fragment is alone in its cell on a clean face, where a film that grows is crowded and rough. Energies are electronic, with no zero-point energy unless they say so. The slab is Al32Ni32, with its lowest 32 atoms held, in a cell of 0.94 nm² by 25 Å, with a dipole correction. Its k-mesh is 2×2 shifted for structures and 3×3 for energies, which are extrapolated from a Gaussian smearing of 0.2 eV. Each energy had a search for lower electronic states. rev-vdW-DF2's also tested for a magnet, and the other methods have spin only where it found one. Free molecules and solids were relaxed in rev-vdW-DF2 too, in cells and meshes of their own, and each method has one cutoff for them and the slab. Atoms count as bonded within 1.22 times the sum of their covalent radii plus 0.1 Å, and hollows of different stacking aren't told apart. Wavenumbers are with the slab held still, so by the reduced mass the stretch of a bond to one of its atoms is too low, by up to about half where that atom is much the lighter.", "search": "The learned potential PET-MAD relaxed 112 starts, which were made by docking it at random sites. It then tried 96 changes to the lowest. Another learned potential relaxed 144 more starts. DFT relaxed 5 of the proposed structures.", "known_errors": ["Against 9 binding energies of H, O and small molecules on Ru, Rh and Ir, derived from measurements, the mean absolute error was 0.33 eV (29% of the mean size) in rev-vdW-DF2, 0.49 (43%) in r²SCAN+rVV10, 0.33 (29%) in optB88-vdW and 0.29 (25%) in RPBE. In rev-vdW-DF2, all of them were too strong. RPBE's error is mostly that of NH₃ and two alkanes, which it binds too weakly or not at all. In rev-vdW-DF2, 7 differences between them of over 0.2 eV (0.61 on average) were 25% off, and 100% had the right sign. So rev-vdW-DF2 missed our pass mark (0.2 eV and 25%, with differences under 50% off and 85% right in sign). Trends between faces are barely tested. No measured case had a halogen, a precursor or a large ligand, or was on Mo or a compound.", "In all 26 whole reactions that were checked against tabulated enthalpies (of metal halides, carbonyls and RuO₄), all four methods put the way from the gaseous precursor to the film too far uphill, by a mean 1.6 to 1.9 eV a molecule (47% to 57% of the mean size). Their spread doesn't show this error, and how it's shared among the steps is unknown.", "A random 75 early fragments were searched again, about three times as hard and from another seed. In rev-vdW-DF2 that found a state over 0.1 eV lower (3% of a mean formation energy) in 6 of them, by at most 0.8 eV. The larger ones among them had had about 50 to 65 starts on PET-MAD, where later ones have 112."], "first_starts_that_became_something_else_on_PET-MAD": {"Al(N(CH3)2)* + CH2CHCH2*": 2}, "formation_energy_eV": {"reaction": "Al(solid) + 5 CH4(g) + NH3(g) → Al(CH2CHCH2)(N(CH3)2)* + 6 H2(g)", "rev-vdW-DF2": 2.97, "r²SCAN+rVV10": 3.41, "optB88-vdW": 2.7, "RPBE": 4.99, "range": "2.29 eV, 65% of their mean size (0.71 eV without RPBE)", "signs": "agree"}, "in_rev-vdW-DF2": {"bonded": "Al to 2 Al and 2 Ni; N to 1 Al", "bonds_to_the_slab_Å": {"Al1–Ni(s)": [2.4, 2.48], "Al1–Al(s)": [2.73, 2.82], "N14–Al(s)": [2.07]}, "own_bonds_Å": {"Al1–C2": 2.03, "C2–C5": 1.47, "C5–C7": 1.35, "Al1–N14": 1.95, "C10–N14": 1.48, "N14–C15": 1.48}, "bader_charge_e": 0.25, "bader_charges_e": {"Al1": 1.85, "C2": -0.6, "C5": -0.03, "C7": -0.15, "C10": 0.3, "N14": -1.49, "C15": 0.29}, "work_function_eV": {"clean": 4.89, "with_it": 3.96}, "d_band_centre_of_the_bonded_atoms_when_clean_eV": -1.53, "largest_move_of_a_slab_atom_Å": 0.3, "structure_Å": "Al1 0.00 0.00 1.84; C2 -0.63 1.03 3.46; H3 -0.30 0.46 4.34; H4 -1.73 1.10 3.46; C5 0.01 2.35 3.38; H6 1.08 2.39 3.61; C7 -0.57 3.51 2.97; H8 -1.64 3.57 2.76; H9 -0.01 4.44 2.94; C10 2.59 -0.53 3.03; H11 2.84 0.44 2.58; H12 2.32 -0.36 4.09; H13 3.50 -1.16 3.00; N14 1.47 -1.18 2.31; C15 1.10 -2.41 3.04; H16 1.94 -3.13 3.04; H17 0.23 -2.89 2.58; H18 0.85 -2.16 4.09; Al(s) -1.76 1.07 -0.08; Al(s) 1.74 -1.40 0.27; Ni(s) 0.77 1.01 -0.20; Ni(s) -0.85 -1.24 -0.13"}, "run_times": ["a search for a fragment's poses with the learned potential PET-MAD (82 atoms): 872 s on 16 vCPUs (AMD EPYC).", "relaxations with a learned potential, and not DFT (82 atoms): 25 s on one shared H100.", "rev-vdW-DF2 relaxation of a slab, 6 runs (64 to 82 atoms): 23 to 246 s each on 16 vCPUs (AMD EPYC).", "rev-vdW-DF2 single point on a slab, with a search for lower electronic states, 3 runs (64 to 82 atoms): 12 to 256 s each on 16 vCPUs (AMD EPYC).", "r²SCAN+rVV10 single point on a slab, with a search for lower electronic states, 2 runs (64 to 82 atoms): 68 to 145 s each on 16 vCPUs (AMD EPYC).", "optB88-vdW single point on a slab, with a search for lower electronic states, 2 runs (64 to 82 atoms): 25 to 49 s each on 16 vCPUs (AMD EPYC).", "RPBE single point on a slab, with a search for lower electronic states, 2 runs (64 to 82 atoms): 17 to 37 s each on 16 vCPUs (AMD EPYC).", "rev-vdW-DF2 force constants of an adsorbate by finite differences in the DFT code, 3 runs (82 atoms): 411 to 545 s each on 16 vCPUs (AMD EPYC)."]}